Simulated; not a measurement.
{"formula": "Rb3Ge2TaO8", "space_group": "P-3m1", "property": "electric field gradients and quadrupole couplings", "method": {"name": "r²SCAN", "program": "dft", "known_error": "In our tests on 74 crystals, 83 quadrupole couplings of various elements lay typically 10% from the measured ones, and within 25% four times in five, though small ones can be far off."}, "notes": ["The gradients are for atoms at rest. Vzz is the tensor's principal value of largest size. A coupling is the size of eQVzz/h, for the isotope's tabulated quadrupole moment Q (Stone, IAEA, INDC(NDS)-0833, 2021). A site's number counts its element's sites in the structure's order.", "Spin–orbit coupling is left out, which can move the gradients at and beside Ta. In our tests it moved some heavy elements' by next to nothing, and Bi's in Bi₂Se₃ by over half.", "The remaining notes are on the crystal's structure and ground state.", "In a wide-gap oxide of Ti, V, Nb, Ta, Mo or W, the gap in r²SCAN is typically 0 to 15% below the measured edge of absorption, by our tests."], "values": {"sites": {"Rb1": {"Vzz_1e21_V_per_m2": 1.97, "asymmetry": 0.0, "Vzz_axis": "along c", "isotope": "87Rb", "quadrupole_coupling_size_MHz": 6.36, "highest_NQR_line_MHz": 3.18}, "Rb2": {"Vzz_1e21_V_per_m2": -3.99, "asymmetry": 0.0, "Vzz_axis": "along c (towards a neighbouring O)", "isotope": "87Rb", "quadrupole_coupling_size_MHz": 12.9, "highest_NQR_line_MHz": 6.45}, "Ge": {"Vzz_1e21_V_per_m2": -9.72, "asymmetry": 0.0, "isotope": "73Ge", "quadrupole_coupling_size_MHz": 46.1, "highest_NQR_line_MHz": 7.68}, "Ta": {"Vzz_1e21_V_per_m2": 6.49, "asymmetry": 0.0, "isotope": "181Ta", "quadrupole_coupling_size_MHz": 498, "highest_NQR_line_MHz": 107}, "O1": {"Vzz_1e21_V_per_m2": 9.54, "asymmetry": 0.0, "isotope": "17O", "quadrupole_coupling_size_MHz": 5.9, "highest_NQR_line_MHz": 1.77}, "O2": {"Vzz_1e21_V_per_m2": 8.97, "asymmetry": 0.0, "isotope": "17O", "quadrupole_coupling_size_MHz": 5.55, "highest_NQR_line_MHz": 1.67}}}, "structure": {"cell": {"a": 5.645, "c": 8.358}, "sites": [["Rb", "1a", 0, 0, 0], ["Rb", "2d", "1/3", "2/3", 0.2324], ["Ge", "2d", "1/3", "2/3", 0.7117], ["Ta", "1b", 0, 0, 0.5], ["O", "2d", "1/3", "2/3", 0.9144], ["O", "6i", 0.1642, 0.8358, 0.6373]], "relaxed_in": "r²SCAN", "starting_structure": "a calculated one from the Alexandria database"}, "ground_state": {"method": "r²SCAN", "program": "dft", "energy_above_hull_meV_per_atom": 30, "magnetic_order": "none"}, "run_times": {"this_property": ["r²SCAN single point with electric field gradients (14 atoms, 240 k-points): 19 s on 4 vCPUs (Intel Xeon)."]}}